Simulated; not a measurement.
{"formula": "IrPdZnGa", "space_group": "F-43m", "property": "relaxed structure and formation energy", "method": {"name": "r²SCAN", "program": "our DFT code", "known_error": "On alloys and other crystals with few anions or none in our tests, it missed measured formation enthalpies by 0.05 eV per atom and volumes by 1.5% on average. Its competing phases and elements may have used any of our builds. Put on one zero, their energies agreed within 0.13 meV per atom in nine of ten, but about one magnetic run in fifty ended in another state."}, "notes": ["A learned potential took the relaxation's first steps, and DFT finished it. No distortion of lower symmetry was looked for, except any that an order of spins or orbitals brings, so the crystal may be unstable against one.", "The values with spin–orbit coupling rest on a further run, with no atom moved. All the others leave it out. In our tests on six compounds, our DFT code and VASP differed by 0.01 eV per atom on average in the coupling's effect on the formation energy.", "The hull is built from a list of measured and predicted phases of these elements, in the same method. Most of those were relaxed by a learned potential and then loosely by DFT, which in a few left the potential's cell as it was.", "In our tests the cohesive energies of 22 transition metals missed by 0.4 eV per atom on average, and a compound carries its elements' errors in proportion.", "The states at the Fermi level are averaged over about 0.1 eV.", "Our list of phases has no other structure of this formula, so none was compared."], "structure": {"cell": {"a": 6.055}, "sites": [["Ir", "4a", 0, 0, 0], ["Pd", "4b", 0.5, 0.5, 0.5], ["Zn", "4c", 0.25, 0.25, 0.25], ["Ga", "4d", 0.75, 0.75, 0.75]], "relaxed_in": "r²SCAN", "before_relaxation": {"source": "a calculated one from the Alexandria database", "space_group": "F-43m", "cell": {"a": 6.125}, "sites": [["Ir", "4a", 0, 0, 0], ["Pd", "4b", 0.5, 0.5, 0.5], ["Zn", "4c", 0.25, 0.25, 0.25], ["Ga", "4d", 0.75, 0.75, 0.75]]}}, "values": {"formation_energy_eV_per_atom": -0.487, "energy_above_hull_meV_per_atom": 42, "cohesive_energy_eV_per_atom": 4.37, "band_gap_eV": 0.0, "states_at_fermi_level_per_eV_per_atom": 0.39, "unenhanced_sommerfeld_coefficient_mJ_per_K2_per_mol_of_atoms": 0.92, "density_g_per_cm3": 12.98, "volume_Å3_per_atom": 13.87, "magnetic_order": "none", "formation_energy_with_spin_orbit_eV_per_atom": -0.473, "band_gap_with_spin_orbit_eV": 0.0, "states_at_fermi_level_with_spin_orbit_per_eV_per_atom": 0.39, "dimensions_of_bonding": 3, "is_polar": false, "nearest_neighbours_Å": {"Ir–Ga": 2.62, "Ir–Zn": 2.62, "Pd–Zn": 2.62}, "neighbours": {"Ir": "4 Zn at 2.62 Å, 4 Ga at 2.62 Å and 6 Pd at 3.03 Å", "Pd": "4 Zn at 2.62 Å, 4 Ga at 2.62 Å and 6 Ir at 3.03 Å", "Zn": "4 Pd at 2.62 Å, 4 Ir at 2.62 Å and 6 Ga at 3.03 Å", "Ga": "4 Ir at 2.62 Å, 4 Pd at 2.62 Å and 6 Zn at 3.03 Å"}, "lowest_mixture_of_other_formulas": [{"formula": "Ir4ZnGa3", "space_group": "P4/mmm", "share_of_atoms": 0.5, "formation_energy_eV_per_atom": -0.448, "structure_is_from": "Alexandria"}, {"formula": "PdZn", "space_group": "P4/mmm", "share_of_atoms": 0.375, "formation_energy_eV_per_atom": -0.596, "structure_is_from": "the Materials Project"}, {"formula": "PdGa", "space_group": "P2_13", "share_of_atoms": 0.125, "formation_energy_eV_per_atom": -0.656, "structure_is_from": "the Materials Project"}], "energy_above_that_mixture_meV_per_atom": 42}, "notes_on_the_results": {"notes": ["The formation energy is relative to fcc Ir, fcc Pd (ferromagnetic in r²SCAN, unlike the real metal; the moments lower that metal by about 10 meV per Pd atom), hcp Zn and α-Ga.", "No lower state came from starting with parallel or opposed spins."]}, "run_times": {"relaxation_and_ground_state": ["The learned potential PET-MAD, first guess at the structure, which DFT may not use (4 atoms): 9 s on 4 vCPUs (Intel Xeon).", "Our DFT code, r²SCAN single point, 7 runs: from 6 s (4 atoms, 8×8×8 k-mesh, light settings) to 19 s (8 atoms, 256 k-points, spin-polarised, light settings) on 4 vCPUs (Intel Xeon), summing to 74 s.", "Our DFT code, r²SCAN relaxation, 2 runs (4 atoms): 10 s (9×9×9 k-mesh, 6 steps) and 17 s (16×16×16 k-mesh, 2 steps) on 4 vCPUs (Intel Xeon).", "Our DFT code, r²SCAN single point with band energies (4 atoms, 9×9×9 k-mesh, bands at 132 k-points): 19 s on 4 vCPUs (Intel Xeon).", "Our DFT code, r²SCAN single point with density of states (4 atoms, 14×14×14 k-mesh): 15 s on 4 vCPUs (Intel Xeon).", "Our DFT code, r²SCAN+SOC single point with density of states (4 atoms, 14×14×14 k-mesh): 13 s on 16 vCPUs (AMD EPYC).", "Together these used 13 vCPU-minutes."]}}